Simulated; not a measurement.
{"formula": "Bi3Sb", "space_group": "R3m", "property": "Mössbauer parameters", "of": {"nucleus": "121Sb"}, "method": {"name": "r²SCAN+rVV10", "program": "dft", "known_error": "These runs use's own PAW data, which differ from the ground state's."}, "notes": ["The parameters are for atoms at rest. Velocities are for the γ ray of 37.13 keV. The coupling is eQVzz, for the ground level's tabulated quadrupole moment Q of −543 mb (Stone, IAEA, INDC(NDS)-0833, 2021).", "Spin–orbit coupling is left out, which can move the gradients at and beside Bi and Sb. In our tests it moved some heavy elements' by next to nothing, and Bi's in Bi₂Se₃ by over half."], "caution": "The crystal's structure or ground state is in some doubt; see the notes after the results.", "structure": {"cell": {"a": 4.476, "c": 23.738}, "sites": [["Bi", "3a", 0, 0, 0], ["Bi", "3a", 0, 0, 0.2307], ["Bi", "3a", 0, 0, 0.4951], ["Sb", "3a", 0, 0, 0.7316]], "relaxed_in": "r²SCAN+rVV10", "starting_structure": "a calculated one from the Materials Project"}, "values": {"sites": {"Sb": {"isomer_shift_mm_per_s": -2.34, "quadrupole_coupling_mm_per_s": 2.72, "Vzz_1e21_V_per_m2": -6.2, "asymmetry": 0, "Vzz_axis": "along c"}}}, "ground_state": {"method": "r²SCAN+rVV10", "program": "dft", "energy_above_hull_meV_per_atom": null, "magnetic_order": "none"}, "notes_on_the_results": {"notes": ["By Löwdin's projections in the DFT code, Sb's valence shell holds 1.79 s and 3.28 p electrons, of which the p orbital along the axis of Vzz holds 1.15 electrons, and the two across it 1.06 each on average. These counts move charge from anions to cations, so they compare only between sites with like neighbours, and to about 0.03 electron. In our tests an imbalance of under 0.2 electron followed the gradient poorly. In a few test crystals an s electron was worth about −19 mm/s of shift, and a p electron +1.", "The isomer shift is against InSb, from the density at the nucleus by a straight line that is fitted to the measured shifts of 16 sites. How well it ranks similar crystals hasn't been tested.", "The remaining notes are on the crystal's structure and ground state.", "The ground state's bands, in r²SCAN+rVV10, touch or overlap only slightly, and that functional can close a real gap."]}, "run_times": {"this_property": ["r²SCAN+rVV10 single point with electric field gradients (4 atoms, 8,000 k-points): 3.1 min on 4 vCPUs (Intel Xeon).", "r²SCAN+rVV10 single point with electric field gradients on a coarser k-mesh as a check (4 atoms, 2,916 k-points): 42 s on 4 vCPUs (Intel Xeon).", "r²SCAN+rVV10 single point (4 atoms, 338 k-points): 18 s on 4 vCPUs (AMD EPYC).", "Together these used 16 vCPU-minutes."]}}